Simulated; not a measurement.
{"formula": "RbSrMnBr5", "space_group": "C2/c", "property": "orbital make-up of the electronic states", "method": {"name": "r²SCAN+U+rVV10 (U = 1.7 eV on Mn), with Löwdin's projections of the states", "program": "our DFT code", "known_error": "In our tests on eleven compounds of Cr to Ni, VASP's U, which acts on other orbitals than our DFT code's, gave the d states 1 to 9 points more of the valence edge, in one made the lowest empty state another band's, and moved the d states' centre up by up to 0.4 eV and the anion's p down by up to 0.6 in the five where those were compared, while another choice of orbitals often changes a share by 10 to 60% of itself."}, "notes": ["Our DFT code projects the states on free atoms' orbitals, made orthogonal by Löwdin's method, and our own script averages over energy, so counts and shares are approximate.", "A shell's centre is the mean energy of the middle 80% of its filled states, over all its element's atoms, and its marks are the means around their 10% and 90% points. Its count includes its share of the bonds, so a formally empty shell has one too.", "Energies are from the valence-band top, and states are counted down to −12 eV, or −17 for Rb 4p and Br 4p. A shell may have gaps between its marks, so its centre is a mean and needn't be a level. Weight in a distant band can pull a mark far out, and the centre too.", "The U lowers the filled states of the shell that it acts on and raises the empty ones, so these figures depend on its size.", "The shares of the highest filled and the lowest empty state are means over any states that are degenerate with them. Those within 0.3 eV can differ, since a flatter band nearby can outweigh that state.", "The empty d shell of Sr is projected on for the shares, and not for the counts.", "The d shell of Sr is wide enough to take in part of the neighbours' states, so its weight in the filled states can be too high.", "These states are calculated without spin–orbit coupling, which would split Br 4p and Rb 4p.", "The remaining notes are on the crystal's structure and ground state.", "In our tests on five chlorides and bromides, the gap in r²SCAN with a U was up to 1.5 eV too narrow.", "r²SCAN+U+rVV10 can choose the wrong magnetic order, or give one to a crystal that really has none."], "caution": "Some of these results are doubtful; see the notes after them.", "values": {"filled_shells": {"Rb 4p": {"electrons_per_atom": 6.0, "centre_eV": -9.2, "lower_mark_eV": -9.2, "upper_mark_eV": -9.2}, "Mn 3d": {"electrons_per_atom": 5.2, "centre_eV": -2.79, "lower_mark_eV": -3.5, "upper_mark_eV": -0.6}, "Br 4p": {"electrons_per_atom": 5.7, "centre_eV": -1.26, "lower_mark_eV": -2.6, "upper_mark_eV": -0.4}}, "shares_within_0.3_eV_of_the_valence_band_top_percent": {"Br 4p": 82, "Mn 3d": 16, "Sr 4d": 1, "the rest": 1}, "shares_within_0.3_eV_of_the_conduction_band_bottom_percent": {"Br 4p": 6, "Sr 4d": 3, "the rest": 90}, "shares_of_the_highest_filled_state_percent": {"Br 4p": 82, "Mn 3d": 17, "the rest": 1}, "shares_of_the_lowest_empty_state_percent": {"Br 4p": 4, "Sr 4d": 3, "the rest": 93}, "other_spins_edge_below_the_valence_band_top_eV": 0.36, "other_spins_edge_above_the_conduction_band_bottom_eV": 0.33, "top_and_bottom_have_opposite_spins": false}, "structure": {"cell": {"a": 9.537, "b": 13.017, "c": 10.379, "beta": 112.29}, "sites": [["Rb", "4e", 0, 0.3561, 0.25], ["Sr", "4a", 0, 0, 0], ["Mn", "4e", 0, 0.683, 0.25], ["Br", "4e", 0, 0.102, 0.25], ["Br", "8f", 0.1288, 0.2092, 0.6271], ["Br", "8f", 0.1723, 0.4294, 0.9457]], "relaxed_in": "r²SCAN+U+rVV10 (U = 1.7 eV on Mn)", "starting_structure": "a calculated one from the Alexandria database"}, "ground_state": {"method": "r²SCAN+U+rVV10", "program": "our DFT code", "energy_above_hull_meV_per_atom": 78, "magnetic_order": "ferromagnetic", "kind_of_order_is_decided_in_this_method": false}, "notes_on_the_results": {"notes": ["The highest energy at which Rb 4p holds most of the states is −9.15 eV, and the next band begins 5.60 eV above that.", "The rest of the states lies in shells that aren't named, such as most elements' outer s, or in no orbital, as between the atoms. At the conduction-band bottom it is so large that the named shells are a poor description. Most metals' empty p shells aren't projected on, so their neighbours' counts and shares take in part of that weight.", "The remaining notes are on the crystal's structure and ground state.", "The magnetic order is undecided, since the lowest states are too close to rank with confidence.", "The gap depends on the order: in r²SCAN+U+rVV10 and on the same k-points, another state, with opposed spins and no net moment, has a gap that is 0.28 eV wider."]}, "run_times": {"this_property": ["Our DFT code, r²SCAN+U+rVV10 single point with density of states, 2 runs (16 atoms, 48 k-points, 384-point k-mesh for the density of states, spin-polarised): 77 s to 2.0 min each on 16 vCPUs.", "Of these, the runs added for the analysis of the shells (methods run: r²SCAN+U+rVV10) used 21 vCPU-minutes.", "Of these, the runs added for the analysis of the band edges (methods run: r²SCAN+U+rVV10) used 32 vCPU-minutes.", "A calculation may also rest on runs that weren't added for it."]}}